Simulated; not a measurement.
{"material": "monolayer BiOCl on TiTe₂", "family": "contacts to monolayer semiconductors", "design": {"channel": "BiOCl", "contact": "TiTe2", "face": null}, "system": "monolayer BiOCl on TiTe₂", "channel": "BiOCl", "contact": "TiTe₂", "contact_structure": "1T", "contact_face": "(0001)", "method": "One unstrained sheet on a slab of the contact, relaxed in r²SCAN+rVV10 by our DFT code, with 0.1 eV of Gaussian smearing, from a structure that the learned potential PET-MAD had chosen and relaxed. The Fermi level and the electrostatic potential are from r²SCAN+rVV10 single points in our DFT code. The work of separation is from r²SCAN+rVV10 single points on the whole and its two parts, in our DFT code. The free sheet's HSE06 band edges, from our DFT code, with spin–orbit shifts from HSE06 runs with and without the coupling in our DFT code, are placed by the electrostatic potential at the sheet's innermost atoms. The values are the cells' weighted mean. The check against measurements used spin–orbit shifts from r²SCAN+rVV10 in VASP, and wasn't repeated with the shifts that are used here.", "check_against_measurements": {"summary": "Against published spectra of 18 monolayers on clean conductors (such as those of Bruix et al.), hole barriers were 0.20 eV off (root mean square, and 0.64 at worst), and the change from one channel to another 0.13 eV off, while three monolayer transistors' electron barriers (Xing et al. and Liu et al.) were 0.16 to 0.63 eV under the calculated ones. The change from one contact to another is much less sure: in those spectra it was 0.23 eV off, no better than predicting no change (0.20), and in devices, mostly of thicker flakes that were calculated as one sheet, it was 0.34 eV off against 0.42, a gain that rests on one laboratory's series, with only 5 of 14 large calculated changes measured at half their size or more. One more measured contact gave no result, as its relaxation didn't settle. A later comparison, with one spectrum each of MoSSe, WSSe, PtTe₂, phosphorene, arsenene and PbI₂ (such as that of Sakano et al.), was worse: their hole barriers were 0.38 eV off (0.73 for phosphorene), and a change of channel 0.41 eV, against 0.73 for predicting none. Beyond those, only the dichalcogenides of Mo and W, PtSe₂, InSe and GaSe were compared. The other properties, the metallic compounds and most of the other contacts weren't.", "properties": {"electron barrier": {"bar": "missed, with an error of 0.23 eV in a change of contact in spectra, against 0.20 for predicting no change, though it met the bar in devices and, over all the spectra, for a change of channel", "least_change_taken_as_resolved": "0.45 eV"}, "hole barrier": {"bar": "missed, with an error of 0.23 eV in a change of contact in spectra, against 0.20 for predicting no change, though it met the bar in devices and, over all the spectra, for a change of channel", "least_change_taken_as_resolved": "0.45 eV"}}, "failed": {"a barrier's change between two contacts, against spectra": "an error in a change of 0.23 eV, against a bar of 0.40 and 0.20 for predicting no change, though it beat that against devices"}}, "limits": "This is an ideal, clean and static contact to an undoped sheet, unlike a metal that is evaporated straight onto one. The free sheet's edges are moved rigidly, which leaves out the contact's screening of the gap and the mixing of their states. Barriers read from transistors can be far lower. Only pure Fe, Co and Ni have spin, and no charge density wave is looked for, though a contact's free top layer can relax into one. The sheet can shift one thin slab's work function by up to about 0.3 eV.", "definitions": "The electron barrier is the sheet's conduction edge less the Fermi level, and the hole barrier the Fermi level less its valence edge. The spacing is between the two facing planes of atoms. The work of separation parts the two without letting either relax.", "free_sheet": {"structure": "matlockite type", "lattice_A": [3.851, 3.851], "ionisation_energy_eV": 8.152, "electron_affinity_eV": 4.731}, "values": {"electron_barrier_eV": 0.228, "hole_barrier_eV": 3.194, "work_function_of_slab_underside_eV": 5.005, "vacuum_level_change_on_adding_sheet_eV": -0.017, "rigid_work_of_separation_J_per_m2": 0.218, "spacing_between_outer_planes_A": 3.445}, "cells": [{"contact_thickness": "2 layers", "contact_strains": [0.0178, -0.0206], "area_A2": 74.17, "weight": 1, "values": {"electron_barrier_eV": 0.228, "hole_barrier_eV": 3.194, "work_function_of_slab_underside_eV": 5.005, "vacuum_level_change_on_adding_sheet_eV": -0.017, "rigid_work_of_separation_J_per_m2": 0.218, "spacing_between_outer_planes_A": 3.445}, "largest_force_eV_per_A": 0.008, "structure_from_learned_potential": {"cell_A": [[3.851, 0.0, 0.0], [0.0, 19.257, 0.0], [0.0, 0.0, 32.902]], "symbols": ["Bi", "Cl", "Bi", "O", "O", "Cl", "Bi", "Cl", "Bi", "O", "O", "Cl", "Bi", "Cl", "Bi", "O", "O", "Cl", "Bi", "Cl", "Bi", "O", "O", "Cl", "Bi", "Cl", "Bi", "O", "O", "Cl", "Te", "Te", "Te", "Te", "Te", "Te", "Ti", "Ti", "Ti", "Ti", "Ti", "Ti", "Te", "Te", "Te", "Te", "Te", "Te", "Te", "Te", "Te", "Te", "Te", "Te", "Ti", "Ti", "Ti", "Ti", "Ti", "Ti", "Te", "Te", "Te", "Te", "Te", "Te"], "positions_A": [[3.365, 0.644, 24.501], [5.291, 2.566, 25.896], [5.292, 2.558, 21.958], [3.364, 2.563, 23.225], [5.289, 0.638, 23.231], [3.346, 0.656, 20.567], [3.364, 4.488, 24.488], [5.294, 6.41, 25.89], [5.281, 6.407, 21.948], [3.366, 6.408, 23.207], [5.291, 4.49, 23.214], [3.378, 4.474, 20.52], [3.365, 8.329, 24.488], [5.291, 10.252, 25.895], [5.291, 10.258, 21.96], [3.365, 10.255, 23.225], [5.292, 8.328, 23.214], [3.38, 8.336, 20.523], [3.365, 12.176, 24.502], [5.292, 14.11, 25.901], [5.288, 14.113, 21.984], [3.366, 14.115, 23.236], [5.289, 12.183, 23.232], [3.346, 12.166, 20.575], [3.366, 16.041, 24.514], [5.293, 17.965, 25.902], [5.288, 17.962, 21.981], [3.366, 17.964, 23.235], [5.294, 16.04, 23.235], [3.394, 16.044, 20.538], [1.927, 15.957, 17.073], [0.017, 12.815, 17.101], [1.929, 9.62, 17.256], [0.015, 6.358, 17.305], [1.928, 3.083, 17.276], [0.017, -0.146, 17.124], [3.853, 14.931, 15.348], [1.94, 11.709, 15.441], [3.855, 8.504, 15.581], [1.94, 5.283, 15.613], [3.854, 2.08, 15.525], [1.943, 18.127, 15.384], [1.934, 13.834, 13.665], [0.011, 10.603, 13.762], [1.934, 7.435, 13.866], [0.009, 4.275, 13.854], [1.933, 1.089, 13.758], [0.011, 17.098, 13.65], [1.926, 16.048, 10.438], [0.0, 12.838, 10.438], [1.926, 9.629, 10.438], [0.0, 6.419, 10.438], [1.926, 3.21, 10.438], [0.0, 0.0, 10.438], [3.852, 14.978, 8.722], [1.926, 11.768, 8.722], [3.852, 8.559, 8.722], [1.926, 5.349, 8.722], [3.852, 2.14, 8.722], [1.926, 18.188, 8.722], [1.926, 13.908, 7.0], [0.0, 10.698, 7.0], [1.926, 7.489, 7.0], [0.0, 4.279, 7.0], [1.926, 1.07, 7.0], [0.0, 17.118, 7.0]]}, "structure_after_dft": {"cell_A": [[3.851, 0.0, 0.0], [0.0, 19.257, 0.0], [0.0, 0.0, 32.902]], "symbols": ["Bi", "Cl", "Bi", "O", "O", "Cl", "Bi", "Cl", "Bi", "O", "O", "Cl", "Bi", "Cl", "Bi", "O", "O", "Cl", "Bi", "Cl", "Bi", "O", "O", "Cl", "Bi", "Cl", "Bi", "O", "O", "Cl", "Te", "Te", "Te", "Te", "Te", "Te", "Ti", "Ti", "Ti", "Ti", "Ti", "Ti", "Te", "Te", "Te", "Te", "Te", "Te", "Te", "Te", "Te", "Te", "Te", "Te", "Ti", "Ti", "Ti", "Ti", "Ti", "Ti", "Te", "Te", "Te", "Te", "Te", "Te"], "positions_A": [[3.363, 0.635, 24.491], [5.288, 2.553, 25.881], [5.291, 2.561, 21.96], [3.362, 2.559, 23.232], [5.287, 0.63, 23.227], [3.346, 0.659, 20.601], [3.364, 4.483, 24.495], [5.291, 6.406, 25.885], [5.286, 6.406, 21.96], [3.365, 6.406, 23.225], [5.29, 4.486, 23.229], [3.371, 4.477, 20.578], [3.363, 8.328, 24.496], [5.288, 10.26, 25.882], [5.291, 10.252, 21.962], [3.362, 10.254, 23.234], [5.29, 8.326, 23.23], [3.371, 8.333, 20.582], [3.363, 12.179, 24.492], [5.29, 14.116, 25.876], [5.288, 14.11, 21.964], [3.364, 14.111, 23.223], [5.287, 12.184, 23.228], [3.345, 12.157, 20.608], [3.364, 16.036, 24.493], [5.29, 17.955, 25.876], [5.288, 17.961, 21.962], [3.364, 17.961, 23.222], [5.292, 16.036, 23.222], [3.386, 16.038, 20.57], [1.921, 15.954, 17.052], [0.013, 12.806, 17.074], [1.924, 9.608, 17.194], [0.011, 6.356, 17.235], [1.922, 3.085, 17.213], [0.013, -0.144, 17.09], [3.851, 14.927, 15.326], [1.931, 11.715, 15.401], [3.854, 8.505, 15.508], [1.933, 5.28, 15.541], [3.852, 2.07, 15.469], [1.934, 18.121, 15.353], [1.928, 13.842, 13.659], [0.006, 10.617, 13.741], [1.929, 7.434, 13.823], [0.005, 4.262, 13.818], [1.928, 1.071, 13.735], [0.006, 17.09, 13.648], [1.926, 16.048, 10.45], [0.0, 12.838, 10.45], [1.926, 9.629, 10.45], [0.0, 6.419, 10.45], [1.926, 3.21, 10.45], [0.0, 0.0, 10.45], [3.852, 14.978, 8.754], [1.926, 11.768, 8.754], [3.852, 8.559, 8.754], [1.926, 5.349, 8.754], [3.852, 2.14, 8.754], [1.926, 18.188, 8.754], [1.926, 13.908, 7.04], [0.0, 10.698, 7.04], [1.926, 7.489, 7.04], [0.0, 4.279, 7.04], [1.926, 1.07, 7.04], [0.0, 17.118, 7.04]]}}], "notes_on_the_results": {"notes": ["the contact's top layer has distorted, by up to 0.11 Å, as in a charge density wave that fits this cell or by the sheet's pull, while the slab's bottom was held flat, so the barriers and the step in the vacuum level include any change that this makes in the contact"]}, "run_times": ["starting structure from the learned potential PET-MAD (66 atoms): 36 s on 16 vCPUs (AMD EPYC).", "r²SCAN+rVV10 relaxation in our DFT code (66 atoms): 687 s on 16 vCPUs (AMD EPYC).", "r²SCAN+rVV10 single point in our DFT code (66 atoms): 171 s on 16 vCPUs (AMD EPYC).", "r²SCAN+rVV10 single points on the whole and its two parts in our DFT code (66 atoms): 228 s on 16 vCPUs (AMD EPYC).", "HSE06 run on the free sheet of BiOCl for its spin–orbit shifts, without the coupling, started from r²SCAN, in our DFT code (6 atoms): 737 s on 16 vCPUs (Intel Xeon).", "HSE06 run on the free sheet of BiOCl for its spin–orbit shifts, with the coupling, started from r²SCAN, in our DFT code (6 atoms): 1,462 s on 16 vCPUs (Intel Xeon)."]}